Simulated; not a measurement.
{"material": "amorphous SiO₂/largely crystalline HfO₂ with an oxide layer of Bi, at 10.9×10¹⁴ cations/cm²", "family": "thinner and thicker dipole layers between amorphous silica and largely crystalline hafnia", "design": {"dopant": "Bi", "codopant": null, "share": 50, "cations": 12}, "added_cations_1e14_per_cm2": {"Bi": 10.88}, "method": "Learned potentials made this structure. NEP89 quenched the two films, and PET-MAD relaxed them, and then, with every mass set to 25 u, melted the middle of the stack at 5000 K, held it at 3200 K for 4.5 ps, cooled it to 1400 K in 9 ps and then to 100 K, and relaxed it. r²SCAN at 500 eV (PAW, Γ point, dipole correction) then relaxed it for up to 12 steps, towards 0.12 eV/Å. Atoms tagged 0 stayed where the potentials put them, and those tagged 2 moved as one body. The undoped stacks' and crystalline oxides' values were calculated beforehand in the DFT code, with the same PAW files. A threshold shift is the vacuum step of a blank, which is the same stack with a layer of HfO₂, less this stack's. The blank's layer has as many cations as this one. What HSE06 adds to the blank is taken from a blank with eight. No cell was tested for whether bonds still join the silica to the hafnia.", "check_against_measurements": "At this dose the method failed its check. With La, Al and Y, mean shifts from the blank were 0.37 V off, where predicting no shift gives 0.29, though the three came out in the measured order. From the stack with no layer, which wasn't the check's zero, they were 0.20 V off. The measured values were interpolated or scaled from other doses, and the other elements and quantities are unchecked at this one. No measured shift was compared for Bi.", "limits": "There is no silicon channel, gate metal or fixed charge, and the layer was put at the interface by hand. The potentials have no explicit long-range electrostatics. PET-MAD's energies favour large dipoles more than r²SCAN's do, so it probably exaggerates differences between layers. The slab's free faces can set its gap. The melt's height is fixed by an assumed volume for each oxide, which the added thickness mostly repeats.", "note": "This is one small glass. Its step scatters from glass to glass by 0.6 to 1.2 V, depending on the layer, so only the mean of many is a prediction. A state's shares are as the DFT code divides it among the atoms, and another division would give other shares.", "zero_of_the_shifts": "The blank only adds HfO₂ to HfO₂, which should shift nothing, yet its vacuum step lies 0.41 ± 0.05 V from that of the stack with no layer, for an unknown cause. So the zero of these shifts is unsure by about that much, and those from the blank were mostly more negative than the measured ones.", "threshold_shift_of_all_cells_V": {"mean": -0.987, "standard_error": 0.062, "cells": 127, "mean_from_the_stack_with_no_layer": -0.577}, "r2SCAN": {"vacuum_step_hafnia_less_silica_eV": -0.433, "slab_gap_eV": 3.43, "highest_filled_state_shares": {"Si": 0.01, "O": 0.83, "Hf": 0.04, "Bi": 0.12}, "lowest_empty_state_shares": {"Si": 0.03, "O": 0.47, "Hf": 0.02, "Bi": 0.48}, "threshold_shift_V": -2.128, "largest_force_left_eV_per_angstrom": 0.11, "dopants": {"Bi": {"effective_coordination_number": 3.93, "oxygen_bond_angstrom": 2.205, "share_of_its_oxygens_on_Si": 0.39, "share_of_its_oxygens_on_Hf": 0.53}}, "Si_O_Si_bridges": 41, "oxygens_on_one_Si": 14, "O_O_bonds": 0}, "structure_from_the_learned_potentials": {"cell_angstrom": [10.5, 10.5, 31.0], "elements": "Si O O O O O Si Si Si O O Si O O O O Si O Si O O Si Si O O O Si O O Si O O Si Si O Si O Si O O Si Si Si O O O O O Si O O O O O O O O O Si O O O Si O Si O Si O O O Si O Hf Hf Hf O O O O O O O O O O O O Hf Hf Hf O O Hf Hf Hf O Hf Hf O Hf Hf O O O O O Hf O O O Hf Hf O Hf O O O Hf O Hf O O O O O O O O Hf O O O O O O Hf Hf Hf O Hf O O O O O Bi Bi O Bi O Bi O O O Bi Bi Bi O O O Bi O O Bi O O O Bi O O Bi O O Bi", "tags": "111000101110100101011000000101000111100011001001010100101011011010010101222211222112211111121122212121211122111121112212211112222212212122211122111111111111111111111111111111", "positions_angstrom": [[9.484, 6.292, 11.216], [8.926, 5.487, 9.922], [4.729, 9.698, 10.178], [1.648, 9.165, 5.654], [3.771, 7.743, 5.276], [7.476, 1.032, 5.917], [3.016, 2.611, 11.991], [8.667, 5.42, 8.33], [2.878, 2.155, 15.115], [2.266, 1.491, 11.132], [6.898, 3.632, 10.688], [5.131, 8.196, 6.063], [0.822, 10.46, 12.786], [7.151, 5.95, 8.21], [3.136, 3.356, 7.219], [5.599, 6.684, 14.095], [9.757, 3.975, 6.307], [7.753, 7.975, 14.989], [4.71, 3.02, 7.191], [4.483, 2.895, 11.37], [1.824, 4.338, 9.4], [0.182, 9.459, 6.27], [2.316, 7.725, 5.972], [6.136, 0.165, 7.939], [9.752, 8.157, 5.932], [8.655, 4.036, 7.496], [6.038, 0.501, 6.379], [2.149, 9.465, 10.673], [9.465, 2.635, 5.502], [1.074, 4.412, 10.858], [4.958, 1.707, 6.253], [1.26, 6.576, 5.553], [10.224, 6.617, 6.117], [3.588, 8.77, 10.879], [2.23, 4.035, 11.966], [5.656, 2.716, 10.251], [2.861, 3.752, 15.461], [5.891, 5.716, 7.221], [1.317, 1.88, 8.52], [0.708, 3.971, 7.024], [6.096, 10.302, 9.545], [6.469, 8.072, 14.015], [0.189, 0.71, 8.679], [9.818, 6.382, 7.689], [8.471, 10.251, 12.419], [0.458, 9.828, 7.846], [9.933, 0.17, 5.554], [6.254, 1.196, 10.38], [9.016, 1.282, 6.27], [10.387, 3.361, 10.959], [6.062, 6.858, 6.047], [0.034, 0.395, 10.251], [9.345, 1.273, 7.891], [4.539, 5.926, 8.113], [3.587, 7.419, 9.972], [2.402, 7.455, 7.582], [0.652, 4.795, 19.692], [9.585, 5.311, 5.379], [1.305, 0.186, 11.301], [4.3, 1.53, 15.701], [4.741, 8.423, 7.634], [6.883, 8.195, 12.422], [2.374, 5.224, 16.108], [5.104, 2.772, 8.735], [8.013, 8.966, 11.533], [5.697, 9.625, 5.556], [1.774, 3.389, 8.09], [0.595, 5.94, 11.22], [5.662, 4.224, 6.621], [5.551, 9.312, 14.512], [3.788, 7.325, 8.389], [7.359, 9.42, 10.083], [4.501, 4.535, 25.284], [8.001, 9.787, 25.303], [6.251, 1.87, 24.188], [8.001, 0.755, 23.91], [8.849, 5.762, 12.611], [6.274, 2.145, 22.014], [6.253, 8.493, 25.672], [4.502, 3.282, 23.7], [8.005, 8.537, 23.717], [8.015, 4.997, 19.883], [6.305, 4.673, 21.82], [6.249, 5.682, 25.717], [6.248, 0.436, 25.724], [4.484, 10.24, 20.171], [7.464, 0.837, 15.436], [7.786, 5.033, 17.283], [4.468, 8.764, 21.604], [6.252, 6.135, 20.325], [6.351, 7.359, 22.025], [4.501, 0.754, 23.902], [9.725, 6.166, 20.399], [0.985, 3.567, 21.597], [4.5, 9.789, 25.299], [1.001, 0.756, 23.903], [1.001, 4.536, 25.29], [8.014, 3.53, 21.545], [4.503, 8.534, 23.716], [6.234, 0.839, 20.403], [8.0, 4.535, 25.288], [9.207, 7.899, 11.161], [2.751, 0.439, 25.72], [2.704, 4.659, 21.487], [4.48, 2.248, 20.128], [2.773, 1.174, 18.333], [2.753, 7.125, 24.197], [9.748, 3.243, 25.663], [9.784, 9.902, 21.746], [10.238, 9.214, 15.47], [4.51, 3.63, 21.589], [1.052, 8.716, 21.555], [9.754, 8.495, 25.673], [8.013, 8.835, 21.615], [9.717, 2.13, 22.019], [8.073, 7.562, 19.954], [8.002, 6.01, 23.904], [9.75, 1.873, 24.192], [3.017, 5.212, 17.592], [9.752, 7.126, 24.198], [2.753, 5.684, 25.718], [2.756, 7.43, 21.993], [7.974, 10.183, 19.934], [9.676, 7.367, 22.062], [2.752, 2.185, 22.068], [2.752, 3.243, 25.655], [0.996, 3.283, 23.706], [9.752, 0.438, 25.724], [2.751, 1.872, 24.186], [8.001, 3.283, 23.703], [2.712, 9.921, 21.888], [9.751, 5.683, 25.718], [1.003, 6.008, 23.904], [4.741, 4.849, 19.885], [1.001, 8.534, 23.716], [9.792, 0.859, 20.307], [1.001, 9.79, 25.299], [6.252, 7.126, 24.196], [6.25, 3.241, 25.657], [2.761, 0.876, 20.444], [5.978, 1.082, 18.302], [0.979, 2.2, 20.151], [4.502, 6.008, 23.899], [2.751, 8.496, 25.67], [3.772, 8.351, 12.423], [4.518, 2.629, 17.893], [8.602, 2.231, 11.128], [10.159, 0.944, 18.134], [7.872, 1.715, 17.425], [6.289, 9.89, 21.868], [0.739, 3.533, 17.932], [0.753, 7.444, 20.009], [8.317, 2.742, 13.139], [9.195, 3.713, 17.696], [1.331, 10.388, 17.444], [9.777, 0.334, 14.213], [3.728, 6.385, 13.206], [2.757, 6.427, 15.071], [9.75, 4.697, 21.824], [4.716, 7.52, 20.03], [9.716, 7.079, 15.228], [3.125, 2.068, 13.502], [0.759, 5.165, 16.318], [2.872, 6.14, 19.779], [1.096, 10.145, 19.957], [8.041, 2.17, 20.029], [6.55, 3.496, 17.112], [7.33, 4.594, 13.446], [1.575, 1.377, 15.677], [9.054, 6.906, 17.304], [7.548, 8.264, 17.939], [8.124, 5.17, 15.322], [6.51, 6.443, 18.111], [5.831, 0.834, 14.219]]}, "structure_after_r2SCAN": {"cell_angstrom": [10.5, 10.5, 31.0], "elements": "Si O O O O O Si Si Si O O Si O O O O Si O Si O O Si Si O O O Si O O Si O O Si Si O Si O Si O O Si Si Si O O O O O Si O O O O O O O O O Si O O O Si O Si O Si O O O Si O Hf Hf Hf O O O O O O O O O O O O Hf Hf Hf O O Hf Hf Hf O Hf Hf O Hf Hf O O O O O Hf O O O Hf Hf O Hf O O O Hf O Hf O O O O O O O O Hf O O O O O O Hf Hf Hf O Hf O O O O O Bi Bi O Bi O Bi O O O Bi Bi Bi O O O Bi O O Bi O O O Bi O O Bi O O Bi", "tags": "111000101110100101011000000101000111100011001001010100101011011010010101222211222112211111121122212121211122111121112212211112222212212122211122111111111111111111111111111111", "positions_angstrom": [[9.512, 6.335, 11.182], [8.944, 5.513, 9.906], [4.783, 9.712, 10.126], [1.648, 9.165, 5.654], [3.771, 7.743, 5.276], [7.476, 1.032, 5.917], [3.075, 2.655, 11.856], [8.667, 5.42, 8.33], [3.044, 2.194, 14.887], [2.338, 1.543, 10.974], [6.978, 3.658, 10.624], [5.131, 8.196, 6.063], [0.99, 10.532, 12.753], [7.151, 5.95, 8.21], [3.136, 3.356, 7.219], [5.846, 6.618, 13.954], [9.757, 3.975, 6.307], [7.917, 7.917, 15.036], [4.71, 3.02, 7.191], [4.529, 3.042, 11.281], [1.865, 4.362, 9.376], [0.182, 9.459, 6.27], [2.316, 7.725, 5.972], [6.136, 0.165, 7.939], [9.752, 8.157, 5.932], [8.655, 4.036, 7.496], [6.038, 0.501, 6.379], [2.221, 9.496, 10.637], [9.465, 2.635, 5.502], [1.099, 4.445, 10.828], [4.958, 1.707, 6.253], [1.26, 6.576, 5.553], [10.224, 6.617, 6.117], [3.653, 8.807, 10.84], [2.244, 4.052, 11.941], [5.72, 2.763, 10.22], [3.018, 3.808, 15.13], [5.891, 5.716, 7.221], [1.317, 1.88, 8.52], [0.708, 3.971, 7.024], [6.152, 10.338, 9.545], [6.627, 8.05, 14.063], [0.189, 0.71, 8.679], [9.818, 6.382, 7.689], [8.672, 10.353, 12.336], [0.458, 9.828, 7.846], [9.933, 0.17, 5.554], [6.268, 1.228, 10.389], [9.016, 1.282, 6.27], [10.425, 3.385, 10.876], [6.062, 6.858, 6.047], [0.079, 0.391, 10.246], [9.345, 1.273, 7.891], [4.539, 5.926, 8.113], [3.61, 7.428, 9.97], [2.402, 7.455, 7.582], [0.95, 5.094, 19.269], [9.585, 5.311, 5.379], [1.395, 0.236, 11.248], [4.476, 1.597, 15.467], [4.741, 8.423, 7.634], [7.02, 8.388, 12.498], [2.609, 5.318, 15.729], [5.104, 2.772, 8.735], [8.138, 9.061, 11.522], [5.697, 9.625, 5.556], [1.774, 3.389, 8.09], [0.62, 5.968, 11.182], [5.662, 4.224, 6.621], [5.656, 9.195, 14.688], [3.788, 7.325, 8.389], [7.426, 9.479, 10.083], [4.788, 4.859, 24.872], [8.288, 10.112, 24.89], [6.537, 2.195, 23.775], [8.288, 1.08, 23.497], [8.85, 5.828, 12.556], [6.549, 2.475, 21.612], [6.539, 8.817, 25.259], [4.788, 3.606, 23.287], [8.291, 8.861, 23.304], [8.271, 5.247, 19.39], [6.606, 5.008, 21.384], [6.535, 6.006, 25.304], [6.534, 0.76, 25.311], [4.758, 10.546, 19.8], [7.555, 0.817, 15.187], [8.091, 5.166, 17.208], [4.749, 9.061, 21.205], [6.531, 6.491, 19.904], [6.613, 7.679, 21.617], [4.788, 1.079, 23.49], [10.012, 6.514, 19.918], [1.254, 3.92, 21.198], [4.787, 10.113, 24.886], [1.287, 1.08, 23.49], [1.287, 4.86, 24.877], [8.292, 3.84, 21.141], [4.79, 8.859, 23.303], [6.523, 1.127, 20.043], [8.286, 4.859, 24.875], [9.27, 7.945, 11.117], [3.037, 0.763, 25.308], [2.99, 4.977, 21.051], [4.764, 2.553, 19.741], [3.023, 1.431, 17.983], [3.039, 7.449, 23.784], [10.034, 3.567, 25.25], [10.066, 10.204, 21.376], [10.362, 9.306, 15.432], [4.802, 3.961, 21.185], [1.338, 9.002, 21.165], [10.04, 8.819, 25.26], [8.297, 9.117, 21.202], [10.006, 2.458, 21.609], [8.329, 7.823, 19.57], [8.288, 6.334, 23.492], [10.037, 2.198, 23.779], [3.312, 5.357, 17.17], [10.039, 7.45, 23.785], [3.039, 6.008, 25.305], [3.035, 7.736, 21.578], [8.267, 10.481, 19.562], [9.987, 7.667, 21.631], [3.025, 2.52, 21.659], [3.039, 3.568, 25.242], [1.283, 3.607, 23.293], [10.038, 0.762, 25.311], [3.038, 2.196, 23.773], [8.287, 3.607, 23.29], [2.994, 10.231, 21.523], [10.037, 6.008, 25.305], [1.289, 6.332, 23.491], [5.025, 5.161, 19.455], [1.288, 8.858, 23.303], [10.04, 1.14, 19.955], [1.287, 10.114, 24.886], [6.538, 7.45, 23.783], [6.536, 3.565, 25.244], [3.058, 1.175, 20.094], [6.253, 1.33, 17.946], [1.242, 2.532, 19.741], [4.789, 6.332, 23.486], [3.038, 8.82, 25.257], [3.927, 8.388, 12.366], [4.784, 2.862, 17.524], [8.664, 2.242, 11.105], [10.439, 1.155, 17.807], [8.125, 1.88, 17.057], [6.578, 10.195, 21.483], [1.037, 3.613, 17.678], [1.023, 7.786, 19.562], [8.553, 2.771, 13.096], [9.506, 3.796, 17.462], [1.589, 10.506, 17.219], [9.965, 0.439, 14.189], [4.051, 6.357, 12.881], [2.986, 6.462, 14.633], [10.003, 5.03, 21.362], [4.99, 7.828, 19.613], [10.106, 6.991, 15.061], [3.271, 1.996, 13.297], [0.999, 5.377, 15.94], [3.169, 6.416, 19.298], [1.384, 10.457, 19.614], [8.296, 2.456, 19.639], [6.861, 3.689, 16.69], [7.531, 4.566, 13.578], [1.733, 1.444, 15.44], [9.442, 6.961, 17.144], [7.898, 8.454, 17.327], [8.619, 5.254, 15.21], [6.774, 6.711, 17.692], [5.889, 0.656, 14.038]]}, "run_times": ["melt and quench of 2 cells with the learned potential PET-MAD, 64 runs (174 atoms): 2,103 to 5,799 s each on 4 vCPUs (AMD EPYC, Intel Xeon).", "r²SCAN relaxation, 127 runs (174 atoms): 125 to 728 s each on 16 vCPUs (AMD EPYC, Intel Xeon).", "HSE06 single point, 4 runs (174 atoms): 515 to 901 s each on 16 vCPUs (AMD EPYC)."]}